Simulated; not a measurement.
{"material": "amorphous SiO₂/largely crystalline HfO₂ with an oxide layer of 75% Y and 25% Eu", "family": "dipole layers between amorphous silica and largely crystalline hafnia", "design": {"dopant": "Y", "codopant": "Eu", "share": 25}, "added_cations_1e14_per_cm2": {"Eu": 1.81, "Y": 5.44}, "method": "Learned potentials made this structure. NEP89 quenched the two films, and PET-MAD relaxed them, and then, with every mass set to 25 u, melted the middle of the stack at 5000 K, held it at 3200 K for 4.5 ps, cooled it to 1400 K in 9 ps and then to 100 K, and relaxed it. r²SCAN in VASP at 420 eV (PAW, Γ point, dipole correction) then relaxed it for up to 12 steps, towards 0.12 eV/Å. Atoms tagged 0 stayed where the potentials put them, and those tagged 2 moved as one body. A threshold shift is the vacuum step of a blank, which is the same stack with a layer of HfO₂, less this stack's. The learned potential is poor for open 4f shells, so it melted Y in place of Eu, and only the DFT relaxation tells the two apart. There Eu is trivalent, with its 4f electrons held in the core, so their levels are left out of the gap. Our DFT code has no PAW file of Eu, Gd or Yb with 4f in the core, so VASP calculated these cells. The undoped ones are our DFT code's.", "check_against_measurements": "This method missed its check: for six elements, differences between mean shifts were 0.32 V off, where 0.25 was allowed and predicting no change gives 0.44. That supports a large change's direction, and not its size. The other quantities are unchecked. No measured shift was compared for Eu. Measured with Y alone, in other stacks: −0.14 V for 0.1 nm of its oxide, and −0.22 V for 0.7 nm (Zheng et al., IEEE Transactions on Electron Devices, 2022).", "limits": "There is no silicon channel, gate metal or fixed charge, and the layer was put at the interface by hand. The potentials have no explicit long-range electrostatics. PET-MAD's energies favour large dipoles more than r²SCAN's do, so it probably exaggerates differences between layers. The slab's free faces can set its gap. The melt's height is fixed by an assumed volume for each oxide, which the added thickness mostly repeats.", "note": "This is one small glass. Its step scatters from glass to glass by 0.6 to 1.2 V, depending on the layer, so only the mean of many is a prediction. A state's shares are of its weight inside VASP's PAW spheres, and another division would give other shares.", "zero_of_the_shifts": "The blank only adds HfO₂ to HfO₂, which should shift nothing, yet its vacuum step lies 0.26 ± 0.05 V from that of the stack with no layer, for an unknown cause. So the zero of these shifts is unsure by about that much, and those from the blank were mostly more negative than the measured ones.", "threshold_shift_of_all_cells_V": {"mean": -0.601, "standard_error": 0.073, "cells": 128, "mean_from_the_stack_with_no_layer": -0.336}, "r2SCAN": {"vacuum_step_hafnia_less_silica_eV": -0.996, "slab_gap_eV": 3.499, "highest_filled_state_shares": {"O": 0.82, "Si": 0.0, "Hf": 0.0, "Y": 0.05, "Eu": 0.12}, "lowest_empty_state_shares": {"O": 0.13, "Si": 0.01, "Hf": 0.85, "Y": 0.0, "Eu": 0.0}, "threshold_shift_V": -0.524, "largest_force_left_eV_per_angstrom": 0.091, "dopants": {"Eu": {"effective_coordination_number": 4.48, "oxygen_bond_angstrom": 2.292, "share_of_its_oxygens_on_Si": 0.7, "share_of_its_oxygens_on_Hf": 0.2}, "Y": {"effective_coordination_number": 5.21, "oxygen_bond_angstrom": 2.258, "share_of_its_oxygens_on_Si": 0.68, "share_of_its_oxygens_on_Hf": 0.36}}, "Si_O_Si_bridges": 39, "oxygens_on_one_Si": 18, "O_O_bonds": 0}, "structure_from_the_learned_potentials": {"cell_angstrom": [10.5, 10.5, 30.0], "elements": "O Si O Si O O O Si O O Si Si O O Si Si O Si O Si O O O O O O Si O O Si Si O Si O O O O O O O O O Si O Si Si Si Si O O O O O O O O Si Si O O O O Si Si O O Si O O O O Si O O Hf O Hf O O O O O O O Hf Hf O Hf O O O O O O O O O O O Hf O Hf O O O Hf Hf O Hf O Hf O O O O Hf O O O O O Hf Hf Hf O Hf O Hf O O O O O Hf Hf O Hf Hf Hf O Hf O Hf O Y O O O O O O Eu Y Y Y O O Y O Eu O O Y O", "tags": "10011010111001110001011000111001110010000001100101111000100010110011111012112111111111122212211122222221211122212221212122211111222121122221112211111111111111111111", "positions_angstrom": [[3.435, 3.352, 14.926], [8.084, 5.656, 6.898], [2.458, 1.23, 8.094], [0.543, 1.221, 17.591], [4.462, 6.737, 10.266], [4.621, 7.228, 5.803], [2.286, 2.58, 10.175], [8.967, 0.831, 7.482], [5.821, 4.595, 11.161], [6.882, 8.872, 11.182], [5.75, 2.944, 11.39], [7.81, 8.662, 7.1], [7.625, 8.585, 8.733], [8.201, 6.769, 10.734], [4.507, 5.573, 11.444], [8.031, 8.289, 10.24], [8.011, 5.58, 8.526], [2.859, 3.557, 6.065], [8.404, 7.239, 6.571], [8.515, 4.872, 15.649], [5.014, 1.647, 7.541], [0.51, 9.146, 12.867], [1.701, 3.18, 12.649], [6.356, 9.006, 6.468], [0.539, 3.223, 8.263], [4.599, 8.04, 8.266], [10.221, 0.062, 12.652], [3.185, 4.738, 11.041], [7.773, 9.356, 17.151], [5.016, 5.669, 6.217], [3.93, 6.607, 8.693], [9.357, 9.068, 10.595], [1.226, 7.38, 9.64], [9.164, 4.494, 10.841], [9.648, 1.973, 6.534], [4.716, 5.544, 7.795], [0.241, 0.553, 11.181], [10.43, 6.488, 9.25], [6.643, 5.344, 6.133], [5.637, 10.237, 9.056], [2.336, 6.854, 8.45], [2.965, 3.714, 7.676], [6.07, 1.26, 8.688], [10.433, 1.095, 13.864], [7.025, 9.592, 12.705], [10.417, 3.417, 6.744], [4.815, 8.59, 6.737], [1.923, 8.382, 12.52], [9.85, 0.458, 8.777], [1.593, 7.281, 11.245], [6.726, 7.507, 18.767], [3.492, 0.065, 14.781], [4.542, 6.074, 12.919], [3.967, 4.629, 5.47], [7.546, 1.38, 8.041], [0.984, 8.976, 9.342], [8.333, 2.601, 17.678], [3.644, 0.997, 6.952], [3.87, 9.921, 6.522], [9.304, 4.615, 6.513], [8.533, 10.314, 12.81], [1.226, 3.705, 5.761], [9.057, 5.697, 9.804], [2.78, 3.247, 11.536], [8.76, 9.914, 6.695], [3.258, 1.998, 5.705], [10.438, 10.059, 9.932], [6.859, 8.322, 13.625], [6.015, 2.252, 9.978], [4.245, 2.549, 11.976], [6.771, 2.758, 12.617], [2.073, 2.758, 8.629], [6.35, 10.194, 19.306], [3.29, 9.081, 22.708], [6.325, 0.414, 17.07], [8.594, 5.415, 20.084], [1.538, 7.967, 22.994], [3.275, 2.977, 18.989], [3.372, 10.008, 19.678], [9.319, 4.025, 14.488], [8.088, 1.554, 16.515], [9.853, 2.236, 18.356], [5.083, 2.029, 20.818], [10.457, 0.072, 16.73], [3.218, 1.459, 20.309], [3.318, 5.269, 19.21], [5.739, 0.054, 12.459], [10.288, 0.054, 24.096], [8.537, 4.152, 24.522], [5.036, 4.151, 24.53], [9.23, 8.436, 14.984], [8.54, 1.346, 24.471], [1.54, 9.406, 24.52], [5.05, 1.905, 16.605], [5.14, 5.234, 19.998], [8.833, 0.047, 20.032], [10.287, 9.082, 22.707], [8.536, 9.404, 24.522], [5.037, 6.594, 24.473], [3.289, 5.301, 24.098], [10.285, 1.304, 22.512], [3.29, 0.051, 24.099], [1.535, 6.595, 24.465], [8.55, 2.503, 20.897], [1.534, 1.347, 24.469], [10.185, 1.484, 20.433], [10.285, 6.469, 20.358], [4.773, 7.363, 15.58], [6.788, 0.052, 24.099], [3.29, 3.832, 22.708], [8.536, 2.716, 22.996], [5.325, 7.876, 20.932], [6.784, 3.832, 22.709], [3.29, 1.305, 22.516], [5.038, 9.402, 24.526], [8.37, 8.829, 19.015], [6.782, 6.555, 22.517], [4.766, 9.544, 17.254], [6.785, 9.083, 22.706], [1.485, 2.319, 20.914], [10.287, 6.554, 22.512], [8.536, 7.967, 22.996], [6.786, 5.3, 24.1], [1.736, 8.751, 19.0], [1.509, 2.241, 16.768], [3.448, 2.98, 16.894], [8.46, 7.844, 20.852], [3.533, 8.894, 15.729], [1.54, 4.153, 24.522], [3.289, 6.555, 22.515], [5.041, 1.345, 24.475], [6.516, 0.12, 15.125], [8.539, 6.593, 24.466], [4.944, 8.628, 19.178], [6.923, 1.275, 20.416], [10.289, 3.83, 22.707], [5.038, 7.964, 22.997], [1.539, 2.716, 22.995], [10.289, 5.301, 24.095], [7.103, 2.229, 18.66], [6.796, 6.268, 20.427], [3.58, 4.946, 17.243], [5.037, 2.714, 22.999], [6.786, 1.306, 22.515], [4.761, 9.257, 10.681], [7.213, 5.364, 14.775], [9.132, 6.223, 16.243], [3.312, 7.386, 18.923], [1.913, 8.461, 16.894], [1.267, 8.055, 20.794], [2.309, 7.766, 14.026], [7.959, 4.577, 12.689], [3.537, 5.686, 14.819], [0.961, 3.219, 14.573], [8.902, 10.488, 15.218], [1.382, 5.334, 15.093], [10.208, 7.954, 18.753], [7.211, 7.583, 15.552], [8.259, 4.049, 17.041], [0.414, 7.313, 15.562], [3.035, 9.322, 11.882], [1.375, 5.416, 19.781], [4.956, 1.393, 14.144], [1.118, 0.531, 19.001]]}, "structure_after_r2SCAN": {"cell_angstrom": [10.5, 10.5, 30.0], "elements": "O Si O Si O O O Si O O Si Si O O Si Si O Si O Si O O O O O O Si O O Si Si O Si O O O O O O O O O Si O Si Si Si Si O O O O O O O O Si Si O O O O Si Si O O Si O O O O Si O O Hf O Hf O O O O O O O Hf Hf O Hf O O O O O O O O O O O Hf O Hf O O O Hf Hf O Hf O Hf O O O O Hf O O O O O Hf Hf Hf O Hf O Hf O O O O O Hf Hf O Hf Hf Hf O Hf O Hf O Y O O O O O O Eu Y Y Y O O Y O Eu O O Y O", "tags": "10011010111001110001011000111001110010000001100101111000100010110011111012112111111111122212211122222221211122212221212122211111222121122221112211111111111111111111", "positions_angstrom": [[3.432, 3.362, 14.887], [8.084, 5.656, 6.898], [2.458, 1.23, 8.094], [0.574, 1.202, 17.507], [4.472, 6.757, 10.259], [4.621, 7.228, 5.803], [2.274, 2.558, 10.176], [8.967, 0.831, 7.482], [5.814, 4.602, 11.127], [6.882, 8.876, 11.185], [5.729, 2.957, 11.377], [7.81, 8.662, 7.1], [7.625, 8.585, 8.733], [8.207, 6.767, 10.735], [4.499, 5.575, 11.406], [8.03, 8.292, 10.242], [8.011, 5.58, 8.526], [2.859, 3.557, 6.065], [8.404, 7.239, 6.571], [8.492, 4.927, 15.69], [5.014, 1.647, 7.541], [0.503, 9.18, 12.866], [1.675, 3.321, 12.622], [6.356, 9.006, 6.468], [0.539, 3.223, 8.263], [4.599, 8.04, 8.266], [10.219, 0.096, 12.623], [3.192, 4.748, 10.93], [7.842, 9.434, 17.099], [5.016, 5.669, 6.217], [3.93, 6.607, 8.693], [9.361, 9.068, 10.591], [1.226, 7.38, 9.642], [9.172, 4.483, 10.816], [9.648, 1.973, 6.534], [4.716, 5.544, 7.795], [0.247, 0.57, 11.158], [10.43, 6.488, 9.25], [6.643, 5.344, 6.133], [5.637, 10.237, 9.056], [2.336, 6.854, 8.45], [2.965, 3.714, 7.676], [6.07, 1.26, 8.688], [10.425, 1.151, 13.817], [7.008, 9.62, 12.697], [10.417, 3.417, 6.744], [4.815, 8.59, 6.737], [1.909, 8.406, 12.513], [9.85, 0.458, 8.777], [1.571, 7.283, 11.257], [6.803, 7.53, 18.653], [3.5, 0.11, 14.736], [4.511, 6.034, 12.895], [3.967, 4.629, 5.47], [7.546, 1.38, 8.041], [0.984, 8.976, 9.342], [8.368, 2.602, 17.599], [3.644, 0.997, 6.952], [3.87, 9.921, 6.522], [9.304, 4.615, 6.513], [8.526, 10.333, 12.78], [1.226, 3.705, 5.761], [9.06, 5.696, 9.795], [2.757, 3.291, 11.508], [8.76, 9.914, 6.695], [3.258, 1.998, 5.705], [10.441, 10.06, 9.926], [6.803, 8.365, 13.629], [6.002, 2.253, 9.975], [4.216, 2.596, 11.966], [6.735, 2.779, 12.621], [2.073, 2.758, 8.629], [6.396, 10.188, 19.241], [3.369, 9.038, 22.594], [6.366, 0.453, 17.014], [8.666, 5.427, 19.993], [1.617, 7.924, 22.879], [3.338, 3.008, 18.927], [3.443, 10.031, 19.584], [9.324, 4.101, 14.532], [8.119, 1.62, 16.383], [9.881, 2.209, 18.262], [5.163, 2.026, 20.727], [10.498, 0.067, 16.613], [3.307, 1.471, 20.222], [3.387, 5.296, 19.11], [5.727, 0.088, 12.428], [10.368, 0.01, 23.982], [8.616, 4.108, 24.408], [5.115, 4.108, 24.416], [9.185, 8.419, 14.918], [8.619, 1.302, 24.357], [1.619, 9.362, 24.406], [5.061, 1.914, 16.566], [5.223, 5.276, 19.859], [8.886, 0.04, 19.955], [10.366, 9.038, 22.593], [8.616, 9.36, 24.408], [5.116, 6.551, 24.358], [3.368, 5.258, 23.984], [10.364, 1.261, 22.397], [3.369, 0.007, 23.985], [1.614, 6.552, 24.351], [8.624, 2.476, 20.796], [1.613, 1.304, 24.354], [10.252, 1.462, 20.341], [10.344, 6.479, 20.241], [4.773, 7.368, 15.56], [6.867, 0.008, 23.984], [3.37, 3.788, 22.593], [8.615, 2.672, 22.882], [5.418, 7.877, 20.826], [6.863, 3.789, 22.595], [3.369, 1.261, 22.402], [5.118, 9.359, 24.411], [8.44, 8.842, 18.924], [6.862, 6.512, 22.402], [4.855, 9.551, 17.17], [6.864, 9.04, 22.592], [1.558, 2.283, 20.816], [10.367, 6.51, 22.398], [8.616, 7.923, 22.882], [6.866, 5.257, 23.986], [1.833, 8.766, 18.95], [1.555, 2.24, 16.73], [3.476, 2.998, 16.845], [8.533, 7.844, 20.742], [3.577, 8.931, 15.659], [1.62, 4.11, 24.408], [3.368, 6.511, 22.4], [5.12, 1.302, 24.36], [6.529, 0.162, 15.075], [8.618, 6.549, 24.352], [5.022, 8.627, 19.079], [6.999, 1.248, 20.332], [10.368, 3.786, 22.593], [5.117, 7.921, 22.883], [1.619, 2.672, 22.881], [10.368, 5.258, 23.981], [7.148, 2.153, 18.562], [6.874, 6.285, 20.311], [3.631, 4.964, 17.169], [5.116, 2.671, 22.885], [6.866, 1.263, 22.4], [4.758, 9.285, 10.69], [7.184, 5.406, 14.82], [9.079, 6.275, 16.322], [3.389, 7.395, 18.87], [2.025, 8.559, 16.891], [1.329, 8.04, 20.715], [2.338, 7.82, 14.016], [7.954, 4.636, 12.686], [3.526, 5.698, 14.813], [0.958, 3.263, 14.558], [8.901, 10.491, 15.154], [1.378, 5.371, 15.113], [10.28, 7.975, 18.643], [7.166, 7.614, 15.56], [8.24, 4.084, 17.067], [0.4, 7.375, 15.666], [3.002, 9.338, 11.831], [1.434, 5.457, 19.648], [4.96, 1.45, 14.122], [1.141, 0.504, 18.91]]}, "run_times": ["melt and quench of 2 cells with the learned potential PET-MAD, 64 runs (164 atoms): 2,312 to 5,777 s each on 4 vCPUs (AMD EPYC, Intel Xeon).", "r²SCAN relaxation in VASP, 128 runs (164 atoms): 1,114 to 4,416 s each on 16 vCPUs (AMD EPYC, Intel Xeon).", "HSE06 single point in VASP, 4 runs (164 atoms): 1,417 to 2,151 s each on 16 vCPUs (AMD EPYC)."]}